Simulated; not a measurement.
{"title": "an adsorbed RuF₄ taking F from the terrace, and leaving as RuF₅, on Ru(0001) with 9 F on the cell's terrace", "sort": "a metal adatom's uptake of a ligand, and its desorption", "process": "chemical etching, by neutral molecules or atoms in a vacuum, with no ions, light or solvent", "equation": "*RuF₄ + *F → RuF₅(g)", "notation": "A star marks an atom or group that is bound to the metal, and (g) one molecule in the gas. The adatom is written with every ligand that touches it, whether or not that also touches the terrace.", "surface": "Ru(0001), with one Ru adatom as *RuF₄, and 9 further F on the terrace in each cell (8.9 per nm²). A learned potential relaxed 240 arrangements, and DFT 3 of the lowest that have just those ligands on the adatom, a further F near it and a whole terrace. The lowest that kept those ligands and the terrace in DFT began the search for paths. But the energies count from a form that r²SCAN+rVV10 puts about 0.08 eV lower. It came from a later check, which compared the minima that DFT had already met with any new ones that a learned potential proposed and DFT relaxed, with the further F at any distance. Another may be lower still.", "series": [{"series": "A metal's adatom takes a ligand from the terrace and desorbs (the element that it takes: F; the atoms of that element that it already has: 4; its other ligands, which are O atoms: 0; the atoms of that element on the cell's terrace: 9)", "what_changes": "the metal and its face", "here": "Ru on Ru(0001)"}, {"series": "A metal's adatom takes a ligand from the terrace and desorbs (the metal and its face: Ru on Ru(0001); the element that it takes: F; its other ligands, which are O atoms: 0; the atoms of that element on the cell's terrace: 9)", "what_changes": "the atoms of that element that it already has", "here": 4}, {"series": "A metal's adatom takes a ligand from the terrace and desorbs (the metal and its face: Ru on Ru(0001); the element that it takes: F; the atoms of that element that it already has: 4; its other ligands, which are O atoms: 0)", "what_changes": "the atoms of that element on the cell's terrace", "here": 9}], "method": {"slab": "The slab was cut from the bulk crystal, with 4 atomic layers. The lowest 2 are held at the bulk's places. For this record DFT relaxed all but the 32 held atoms of the slab's 78 (Ru₆₅F₁₃), in a periodic cell of 10.79 by 10.79 Å at 120° (1.01 nm²) that is 22.5 Å high.", "dft": "Plane-wave PAW DFT, with a cutoff of 570 eV (around which the plane waves fade out), a 3×3 mesh of k-points shifted from Γ by 0.5 and 0.5 of a step, Gaussian smearing of 0.2 eV and a dipole correction. Each gas is one molecule in a box, at the same cutoff. Structures were converged on r²SCAN+rVV10's own forces, to 0.03 eV/Å unless a doubt says otherwise, by our optimiser, in which a learned potential only chooses the next point. Each energy is then a single point with a search for lower electronic states, magnetic ones included. The values in rev-vdW-DF2 and RPBE are such single points on r²SCAN+rVV10's structures, and not those methods' own minima or saddles. RPBE has no dispersion term, so can put a state that dispersion binds, as it does a large adsorbed molecule, far too high.", "search": "Paths were searched with the potential PET-MAD (PET-MAD-S 1.6, learned from r²SCAN without spin), with D3(BJ) added. From 8 choices of reacting atoms it relaxed 385 poses with the bonds half made, tried to climb from 24 of them to saddles, and drove the bonds from 40 other starts, and found 46 paths, repeats included. The choices were of these sorts: with F pulled along the terrace; with F pulled off the terrace. 6 of the lowest paths were then tried in DFT. The record gives the lowest, preferring those without side reactions. Each saddle has a negative curvature in DFT, and was followed down on both sides. A lower path, or another reaction altogether, may exist. Beside those counts, a second search from 55 new starts, with another learned potential, offered DFT three further paths. The path that is given came from it. A further search with the first potential set a terrace's F down all around the group, and pulled it in from 7 places where it came to rest. That gave no path, or none that looked clearly better, for DFT to follow. Lastly, a learned potential tried 30 hops, turns and uptakes, in search of a lower route, with any minima that the terrace's symmetry or an exchange of like atoms relates taken as one. That gave none that DFT confirmed as clearly lower.", "zero_point_terms": "They are harmonic, from the vibrations of 9 atoms at and around the reacting bonds, with all the others held.", "warnings": "The optimiser's points go through the program's interface for dynamics, which can warn of a trajectory's energy whenever the search jumps to an unrelated structure. A real change of electronic state at a given structure shows against its single point, and is then listed as a doubt."}, "known_errors": ["This sort of step hasn't been checked against measurements. In a related check of 14 measured bonds of H, O, Cl and I atoms to metals, r²SCAN+rVV10 overbound by a mean 12% (28% in the four with a halogen), where RPBE erred by 5%.", "In 25 such steps whose site and path were searched again, from other seeds and harder, the barrier moved by a mean 0.09 eV (16%). It fell by 0.1 to 0.2 eV in four, and rose by 0.1 to 0.5 eV in six. ", "Energies are electronic ones, extrapolated to no smearing, with no zero-point, thermal or entropy terms and no spin–orbit coupling. They hold for this slab and coverage, and the slab's size wasn't varied for this case.", "The adatom stands for one that a step edge, an ion or earlier etching has supplied, and the cost of making it isn't included. Real metals often etch through a thicker reacted layer, or as dimers and trimers, which weren't calculated."], "doubts": ["The leaving molecule has an open shell, for which semilocal DFT without spin–orbit coupling is less sure. That bears only on the energies to the gas.", "Some of these results are doubtful; see the notes after them."], "reacting_bonds": {"mechanism_searched": "The adatom binds one more F, which may also stay bound to the terrace. The path ends at the adsorbed RuF₅, if that has a minimum, and the desorption is then given only as an energy.", "bonds_to_form": ["Ru65–F72"], "bonds_free_to_break_or_stay": ["Ru53–F72", "Ru49–F72", "Ru52–F72"]}, "outcome": "One saddle was found on the path. The step's largest rise is from the surface before the step to the products apart. At the path's end the new ligand is on 1 terrace atom.", "values": [{"quantity": "barrier", "definition": "The energy of the saddle less that of the surface before the step.", "eV": {"r²SCAN+rVV10": 0.68, "rev-vdW-DF2": 0.48, "RPBE": 0.49}, "agreement": "The slab's 2 methods with dispersion span 0.20 eV, or 29% of r²SCAN+rVV10's value.", "zero_point_term_to_add_eV": {"r²SCAN+rVV10": -0.02}}, {"quantity": "reverse barrier", "definition": "The energy of the saddle less that of the path's end.", "eV": {"r²SCAN+rVV10": 0.67, "rev-vdW-DF2": 0.58, "RPBE": 0.57}, "agreement": "The slab's 2 methods with dispersion span 0.09 eV, or 13% of r²SCAN+rVV10's value.", "zero_point_term_to_add_eV": {"r²SCAN+rVV10": -0.06}}, {"quantity": "largest rise", "definition": "Each method's own largest rise from one state to a later one, between the reactants and the products, among the states that it calculated. In r²SCAN+rVV10 it's from the surface before the step to the products apart.", "eV": {"r²SCAN+rVV10": 3.8, "rev-vdW-DF2": 3.22, "RPBE": 1.17}, "agreement": "The slab's 2 methods with dispersion span 0.58 eV, or 15% of r²SCAN+rVV10's value.", "zero_point_term_to_add_eV": {"r²SCAN+rVV10": 0.01}}, {"quantity": "reaction energy", "definition": "The energy of the products apart less that of the surface before the step. It's negative where the step releases energy. The surface after is the lowest of 3 relaxed forms.", "eV": {"r²SCAN+rVV10": 3.8, "rev-vdW-DF2": 3.11, "RPBE": 1.08}, "agreement": "The slab's 2 methods with dispersion agree on the sign, and span 0.69 eV, or 18% of r²SCAN+rVV10's value. RPBE, without dispersion, has the same sign as r²SCAN+rVV10.", "zero_point_term_to_add_eV": {"r²SCAN+rVV10": 0.01}}, {"quantity": "reaction energy before anything leaves", "definition": "The energy of the path's end less that of the surface before the step. The path's end may not be the adsorbed product's lowest form.", "eV": {"r²SCAN+rVV10": 0.01, "rev-vdW-DF2": -0.11, "RPBE": -0.08}, "agreement": "The slab's 2 methods with dispersion lie on both sides of zero, and span 0.12 eV.", "zero_point_term_to_add_eV": {"r²SCAN+rVV10": 0.04}}, {"quantity": "desorption energy of what leaves", "definition": "The energy of the products apart less that of the path's end. It includes the surface's relaxation afterwards, and no barrier to it was searched for. The path's end may not be the adsorbed product's lowest form.", "eV": {"r²SCAN+rVV10": 3.78, "rev-vdW-DF2": 3.22, "RPBE": 1.17}, "agreement": "The slab's 2 methods with dispersion agree on the sign, and span 0.56 eV, or 15% of r²SCAN+rVV10's value. RPBE, without dispersion, has the same sign as r²SCAN+rVV10.", "zero_point_term_to_add_eV": {"r²SCAN+rVV10": -0.03}}, {"quantity": "reaction energy to the lowest adsorbed product found", "definition": "The energy of the lowest adsorbed product of a separate search, to which no path was calculated, less that of the surface before the step. In it the adatom is on 3 terrace atoms, and has F at 1.85 Å (clear of the terrace), F at 1.99 Å (on 1 terrace atom), F at 1.99 Å (on 1 terrace atom), F at 2.01 Å (on 1 terrace atom) and F at 2.02 Å (on 1 terrace atom).", "eV": {"r²SCAN+rVV10": -0.08, "rev-vdW-DF2": -0.18, "RPBE": -0.13}, "agreement": "The slab's 2 methods with dispersion agree on the sign, and span 0.10 eV. RPBE, without dispersion, has the same sign as r²SCAN+rVV10."}, {"quantity": "desorption energy from the lowest adsorbed product found", "definition": "The energy of the products apart less that of this adsorbed product. No barrier to it was searched for.", "eV": {"r²SCAN+rVV10": 3.87, "rev-vdW-DF2": 3.29, "RPBE": 1.22}, "agreement": "The slab's 2 methods with dispersion agree on the sign, and span 0.58 eV, or 15% of r²SCAN+rVV10's value. RPBE, without dispersion, has the same sign as r²SCAN+rVV10."}], "rate_constants": {"about": "log₁₀ of rates in s⁻¹ over one saddle at one site, by harmonic transition-state theory. Each takes its method's energies, and r²SCAN+rVV10's quantum vibrations of the atoms that the zero-point terms cover, with those under 50 cm⁻¹ raised to that. The spread is that of the methods with dispersion. It isn't the whole error, since tunnelling, other paths, anharmonic motion and the other atoms' entropy are left out. None is given where a barrier is too low for the theory, or from a molecule that the method binds by under 3kT. They haven't been checked against measurements, and aren't rates of growth or etching.", "tables": [{"of": "From the surface before the step over the saddle. The products lie above this saddle, so the whole step can be far slower.", "rates": [{"celsius": 25, "log10_per_second": {"r²SCAN+rVV10": 1.7, "rev-vdW-DF2": 5.2, "RPBE": 5.0}, "spread_in_decades": 3.5}, {"celsius": 250, "log10_per_second": {"r²SCAN+rVV10": 6.7, "rev-vdW-DF2": 8.7, "RPBE": 8.5}, "spread_in_decades": 2.0}, {"celsius": 600, "log10_per_second": {"r²SCAN+rVV10": 9.3, "rev-vdW-DF2": 10.5, "RPBE": 10.4}, "spread_in_decades": 1.2}]}, {"of": "Backwards from the path's end over the saddle.", "rates": [{"celsius": 25, "log10_per_second": {"r²SCAN+rVV10": 3.1, "rev-vdW-DF2": 4.5, "RPBE": 4.7}, "spread_in_decades": 1.4}, {"celsius": 250, "log10_per_second": {"r²SCAN+rVV10": 7.8, "rev-vdW-DF2": 8.6, "RPBE": 8.7}, "spread_in_decades": 0.8}, {"celsius": 600, "log10_per_second": {"r²SCAN+rVV10": 10.4, "rev-vdW-DF2": 10.9, "RPBE": 10.9}, "spread_in_decades": 0.5}]}]}, "notes": ["In the surface after the step the other adsorbed F atoms are in the lowest arrangement that was relaxed for this record, so the energies to the gas include their rearranging.", "In rev-vdW-DF2 the atoms' moments differ much from r²SCAN+rVV10's in the saddle."], "states": {"about": "All of these are r²SCAN+rVV10's, unless a key names another method. An atom's number is its place in the cell, and a bonded neighbour is any atom within about 1.3 times the sum of the covalent radii, which at a saddle can be a mere contact. Energies count from the surface before the step, with any arriving gas far away. An imaginary wavenumber is from DFT's curvature along a direction that the optimiser's model gave, so its size is a lower limit. Atoms' moments are Hirshfeld's. Where a molecule has no bound empty level, its LUMO is a state of its box. A d band's centre is taken from 10 eV below the Fermi level to 5 eV above. The dipole is the whole cell's, and is positive where its positive end is on top.", "in_order": [{"state": "the surface before the step", "is": "a minimum", "energy_eV": 0.0, "lengths_Å": {"Ru65–F72": 3.95, "Ru53–F72": 2.18, "Ru49–F72": 2.26, "Ru52–F72": 2.2}, "bonded_neighbours_Å": {"Ru49": "F72 2.26, F78 2.26, 9 Ru at 2.56 to 2.73", "Ru52": "F72 2.20, F73 2.23, 9 Ru at 2.56 to 2.71", "Ru53": "F72 2.18, F74 2.31, 9 Ru at 2.55 to 2.74", "Ru65": "F67 1.82, F66 1.98, F69 1.99, F68 2.01, Ru54 2.48, Ru59 2.97", "F72": "Ru53 2.18, Ru52 2.20, Ru49 2.26"}, "bader_charges_e": {"Ru49": 0.36, "Ru52": 0.39, "Ru53": 0.37, "Ru65": 1.51, "F72": -0.62}, "moments_muB": {"cell": 2.96, "Ru49": -0.01, "Ru52": 0.02, "Ru53": 0.04, "Ru65": 1.64, "F72": 0.0}, "work_function_eV": 6.91, "d_band_centres_from_the_fermi_level_eV": {"Ru49": -1.79, "Ru52": -1.81, "Ru53": -1.82, "Ru65": -1.6}, "cell's_moment_by_method_muB": {"r²SCAN+rVV10": 3.0, "rev-vdW-DF2": 2.0, "RPBE": 2.0}, "dipole_e_Å": -1.01}, {"state": "the path's start", "is": "a minimum", "energy_eV": 0.0, "lengths_Å": {"Ru65–F72": 3.95, "Ru53–F72": 2.18, "Ru49–F72": 2.26, "Ru52–F72": 2.2}}, {"state": "the saddle", "is": "a saddle", "energy_eV": 0.68, "lengths_Å": {"Ru65–F72": 2.59, "Ru53–F72": 2.22, "Ru49–F72": 2.23, "Ru52–F72": 3.44}, "angles_deg": {"Ru53–F72–Ru65": 105, "Ru49–F72–Ru65": 121, "Ru52–F72–Ru65": 156}, "imaginary_wavenumber_per_cm": 135, "bonded_neighbours_Å": {"Ru49": "F78 2.19, F72 2.23, 9 Ru at 2.58 to 2.77", "Ru52": "F73 2.21, F77 2.23, 9 Ru at 2.58 to 2.73", "Ru53": "F74 2.19, F72 2.22, 9 Ru at 2.58 to 2.74", "Ru65": "F67 1.84, F66 1.93, F68 2.01, F69 2.04, Ru54 2.45, Ru59 2.77, Ru58 3.03", "F72": "Ru53 2.22, Ru49 2.23"}, "bader_charges_e": {"Ru49": 0.39, "Ru52": 0.36, "Ru53": 0.39, "Ru65": 1.53, "F72": -0.64}, "moments_muB": {"cell": 1.39, "Ru49": 0.01, "Ru52": 0.02, "Ru53": 0.02, "Ru65": 0.58, "F72": 0.0}, "work_function_eV": 7.3, "dipole_e_Å": -1.23, "other_bonds_since_the_reactants": "Ru52–F77 formed"}, {"state": "the path's end", "is": "a minimum", "energy_eV": 0.01, "lengths_Å": {"Ru65–F72": 1.99, "Ru53–F72": 3.15, "Ru49–F72": 2.95, "Ru52–F72": 4.52}, "bonded_neighbours_Å": {"Ru49": "F78 2.11, 9 Ru at 2.54 to 2.77", "Ru52": "F73 2.11, F77 2.20, 9 Ru at 2.61 to 2.72", "Ru53": "F74 2.09, 9 Ru at 2.54 to 2.77", "Ru65": "F67 1.85, F66 1.98, F72 1.99, F68 2.01, F69 2.02, Ru59 2.54, Ru54 2.54, Ru58 3.04", "F72": "Ru65 1.99, Ru54 2.07"}, "bader_charges_e": {"Ru49": 0.29, "Ru52": 0.4, "Ru53": 0.29, "Ru65": 1.64, "F72": -0.58}, "moments_muB": {"cell": 1.36, "Ru49": -0.01, "Ru52": 0.01, "Ru53": 0.01, "Ru65": 0.73, "F72": 0.0}, "work_function_eV": 7.54, "dipole_e_Å": -1.36, "other_bonds_since_the_reactants": "Ru52–F77 and Ru54–F72 formed"}, {"state": "the surface after the step", "is": "a minimum", "bonded_neighbours_Å": {"Ru49": "F77 1.90, 9 Ru at 2.57 to 2.74", "Ru52": "F70 2.19, 9 Ru at 2.54 to 2.77", "Ru53": "F78 2.33, 9 Ru at 2.54 to 2.77"}, "bader_charges_e": {"Ru49": 0.38, "Ru52": 0.21, "Ru53": 0.28}, "work_function_eV": 6.85, "dipole_e_Å": -0.98}, {"state": "the leaving gas", "is": "a molecule of RuF₅", "lengths_Å": {"Ru65–F72": 1.84}, "bonded_neighbours_Å": {"Ru65": "F68 1.80, F72 1.84, F66 1.84, F67 1.84, F69 1.84", "F72": "Ru65 1.84"}, "bader_charges_e": {"Ru65": 2.45, "F72": -0.51}, "moments_muB": {"molecule": 3.0, "Ru65": 2.02, "F66": 0.2, "F67": 0.2, "F69": 0.2}, "homo_lumo_gap_eV": {"r²SCAN+rVV10": 2.1}}]}, "structures": {"about": "Positions in Å of the reacting groups and the atoms that hold them, with the vacuum along +z. The minima and saddles are r²SCAN+rVV10's. The slab is periodic in its plane, so two bonded atoms may be printed a cell apart.", "the path's start": "Ru49 1.35 0.82 12.30; Ru52 2.65 -1.54 12.32; Ru53 4.02 0.79 12.29; Ru54 2.70 3.14 12.27; Ru55 1.36 5.43 12.31; Ru58 5.35 3.12 12.31; Ru59 4.06 5.48 12.26; Ru65 3.16 3.87 14.59; F66 4.20 5.53 14.32; F67 2.33 2.43 15.33; F68 4.97 3.01 14.41; F69 1.60 5.08 14.40; F72 2.75 0.01 13.88", "the saddle": "Ru49 1.41 0.82 12.34; Ru52 2.69 -1.59 12.33; Ru53 4.01 0.78 12.33; Ru54 2.67 3.11 12.24; Ru55 1.37 5.42 12.31; Ru58 5.38 3.11 12.33; Ru59 4.06 5.51 12.31; Ru65 3.36 3.88 14.45; F66 4.25 5.60 14.37; F67 2.82 3.30 16.11; F68 5.13 2.95 14.39; F69 1.69 5.06 14.33; F72 2.73 1.40 14.03", "the path's end": "Ru49 1.30 0.78 12.26; Ru52 2.68 -1.56 12.36; Ru53 4.07 0.75 12.27; Ru54 2.61 3.01 12.36; Ru55 1.38 5.43 12.33; Ru58 5.36 3.12 12.31; Ru59 4.06 5.55 12.35; Ru65 3.46 4.22 14.43; F66 4.44 5.94 14.34; F67 3.38 4.27 16.27; F68 5.21 3.24 14.37; F69 1.71 5.23 14.35; F72 2.48 2.49 14.35"}, "notes_on_the_results": {"doubts": ["The program warned of the electronic state or energy of the lowest adsorbed product (unconfirmed state)."]}, "run_times": ["search for an adatom's site with the learned potential PET-MAD and D3(BJ), 2 runs (78 atoms): 955 to 968 s each on 16 vCPUs (AMD EPYC).", "r²SCAN+rVV10 relaxation, with the learned potential PET-MAD choosing the steps, 14 runs (72 to 78 atoms): 189 to 2,828 s each on 16 vCPUs (AMD EPYC, AMD EPYC 9755, Intel Xeon).", "r²SCAN+rVV10 single point, with a search for lower electronic states, 17 runs (72 to 78 atoms): 1,090 to 3,048 s each on 16 vCPUs (AMD EPYC, AMD EPYC 9755, Intel Xeon).", "r²SCAN+rVV10 relaxations of a molecule in the DFT code, from several shapes and spins (6 atoms): 813 s on 8 vCPUs (AMD EPYC).", "starts for a second search with the learned potential PET-MAD and D3(BJ), 2 runs (78 atoms): 304 to 478 s each on 8 vCPUs (AMD EPYC).", "searches for saddles and their ends with a learned potential, and not DFT, 7 runs (78 atoms): 6 to 52 s each on one shared H100.", "single points on a second search's paths with the learned potential PET-MAD and D3(BJ), 2 runs (78 atoms): 92 to 101 s each on 4 vCPUs (Intel Xeon).", "search for the step's paths with the learned potential PET-MAD and D3(BJ), 2 runs (78 atoms): 1,579 to 1,874 s each on 16 vCPUs (AMD EPYC).", "r²SCAN+rVV10 search for saddles and their ends in the DFT code, with the learned potential PET-MAD choosing the steps (78 atoms): 18,352 s on 16 vCPUs (AMD EPYC).", "relaxations with the learned potential PET-MAD and D3(BJ) (72 atoms): 378 s on 8 vCPUs (AMD EPYC).", "r²SCAN+rVV10 relaxation of a molecule in the DFT code, with the learned potential PET-MAD choosing the steps, 2 runs (6 atoms): 88 to 173 s each on 8 vCPUs (AMD EPYC).", "r²SCAN+rVV10 single point of a molecule in the DFT code, with a search for lower electronic states, 2 runs (6 atoms): 28 to 29 s each on 8 vCPUs (AMD EPYC).", "rev-vdW-DF2 single point of a molecule in the DFT code, with a search for lower electronic states (6 atoms): 37 s on 8 vCPUs (Intel Xeon).", "RPBE single point of a molecule in the DFT code, with a search for lower electronic states (6 atoms): 19 s on 8 vCPUs (AMD EPYC).", "rev-vdW-DF2 single point, with a search for lower electronic states, 2 runs (78 atoms): 647 to 661 s each on 16 vCPUs (AMD EPYC 9755).", "RPBE single point, with a search for lower electronic states, 2 runs (78 atoms): 502 to 534 s each on 16 vCPUs (AMD EPYC 9755, Intel Xeon 6975P-C).", "rev-vdW-DF2 single points on 3 structures in the DFT code, with a search for lower electronic states (78 atoms): 2,271 s on 16 vCPUs (AMD EPYC 9755).", "RPBE single points on 3 structures in the DFT code, with a search for lower electronic states (78 atoms): 3,320 s on 16 vCPUs (AMD EPYC 9755).", "r²SCAN+rVV10 force constants by finite differences in the DFT code, 4 runs (72 to 78 atoms): 541 to 7,383 s each on 16 vCPUs (AMD EPYC, AMD EPYC 9755, Intel Xeon).", "r²SCAN+rVV10 force constants by finite differences in the DFT code (6 atoms): 224 s on 8 vCPUs (AMD EPYC).", "search for paths from an adatom's other sides with the learned potential PET-MAD and D3(BJ) (78 atoms): 1,969 s on 16 vCPUs (AMD EPYC).", "relaxations with a learned potential, and not DFT (78 atoms): 1 s on one shared H100.", "r²SCAN+rVV10 rough relaxation of a proposed saddle across its mode in the DFT code, with the learned potential PET-MAD choosing the steps (78 atoms): 2,618 s on 16 vCPUs (AMD EPYC 9755)."]}